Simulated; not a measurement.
{"formula": "BaN2", "space_group": "I4/mmm", "property": "optical response and colour of a metal", "method": {"name": "r²SCAN", "program": "dft", "known_error": "In our tests on 21 metals, its reflectance near 633 nm missed the measured one by 4 percentage points in the median, but by 19 to 28 in copper, TiN and AuAl₂, and in an earlier test by 38 in VN."}, "notes": ["The spectrum is that of independent particles, without local fields or spin–orbit coupling. The free electrons' damping isn't calculated, but taken as 0.1 eV. The transitions between bands are smeared by 0.1 eV, and their lifetimes, which would smooth peaks and dips, are left out.", "A reflectance is a flat surface's at normal incidence, and the colour is that of its mirror reflection in daylight. They and ε are means over polarisations. The film is free-standing and has that mean ε, and the sunlight is AM1.5G. The sphere is far smaller than the wavelength, and a value for a range is a mean over photon energy. The dip is the lowest clear local minimum from 390 to 750 nm, and its place is only rough.", "These are the figures of the magnetic order that is given, and can change much with that order. The plasma energy and colour can be far off if the moments are false.", "The remaining notes are on the crystal's structure and ground state.", "r²SCAN makes azides too stable beside N₂. So an azide can seem stable though the real one would release energy by giving off N₂."], "caution": "Some of these results are doubtful; see the notes after them.", "values": {"unscreened_plasma_energy_of_free_electrons_eV": null, "polarisation_of_plasmon_and_onset": "none, as they are those of the mean ε", "lowest_plasmon_eV": null, "interband_onset_eV": 0.68, "reflectance_percent": {"450 nm": 33, "550 nm": 60, "633 nm": 53, "650 nm": 54}, "permittivity_at_633_nm": {"ε1": -6.2, "ε2": 7.5}, "dip_in_reflectance": {"wavelength_nm": 630, "reflectance_percent": 53}, "interband_ε2": {"0.5 eV": 0.03, "0.75 eV": 2.6, "1 eV": 7.6, "1.25 eV": 30, "1.5 eV": 29, "2 eV": 7.3, "3 eV": 0.77, "5 eV": 1.3}, "plasmonic_quality_−ε1/ε2_at_633_nm": 0.82, "colour_CIELAB": {"L*": 81, "a*": -11, "b*": 22, "C*": 25}, "sunlight_absorbed_by_an_opaque_piece_percent": 51, "daylight_through_a_10_nm_film_percent": 63, "width_of_hyperbolic_range_eV": 0.29, "absorption_of_a_small_sphere_in_water_um2_per_um3": {"400 to 700 nm": 47, "700 to 1350 nm": 5.6}, "mean_interband_ε2_from_800_to_2500_nm": 15}, "structure": {"cell": {"a": 4.103, "c": 6.65}, "sites": [["Ba", "2a", 0, 0, 0], ["N", "4e", 0, 0, 0.4065]], "relaxed_in": "r²SCAN", "starting_structure": "a calculated one from the Alexandria database"}, "ground_state": {"method": "r²SCAN", "program": "dft", "energy_above_hull_meV_per_atom": 0, "magnetic_order": "antiferromagnetic"}, "notes_on_the_results": {"notes": ["In this method it is a semimetal, whose few free carriers depend on how the Fermi level is smeared. Their plasma energy comes out about 0.6 eV (0.4 across c and 0.8 along c), which is too rough to count as a value, and the plasmon gets none either.", "Up to 8 eV, the mean ε₂ of the transitions between bands has local peaks of 36 at 1.4 eV, 1.8 at 4.1 eV, 1.7 at 5.5 eV and 3.4 at 7.3 eV. It first reaches 1 at 0.68 eV.", "At 633 nm, by axis, ε is −1.5 + 6.1i across c and −16 + 10i along c. Depending on the polarisation, it reflects 40% across c and 78% along c, a contrast of 37 points by the unrounded values.", "Between 0.5 and 5 eV, a small sphere of it in water absorbs with its most prominent peak at 2.75 eV, where its cross-section for each volume is 125 μm² per μm³ and ε is −3.4 + 0.84i for the polarisation that absorbs most. The sphere's plasmon needs ε₁ near −3.5 and a small ε₂.", "From 2.85 eV to 3.14 eV the crystal is hyperbolic: ε₁ is negative for one polarisation and positive for another, and in both larger in size than ε₂. The loss matters least at 3.09 eV, where ε is 1.2 + 0.84i across c and −0.94 + 0.60i along c. Its lower end is set by the positive ε₁, and just beyond it ε is 0.77 + 0.79i across c. Its upper end is set by the negative ε₁, and just beyond it ε is −0.68 + 0.71i along c.", "The remaining notes are on the crystal's structure and ground state.", "Only some starts reach its moments, and DFT often gives such a metal moments that the real one lacks, so this one's may not be real.", "The ground state's bands, in r²SCAN, touch or overlap only slightly, and that functional can close a real gap."]}, "run_times": {"this_property": ["r²SCAN single point with independent-particle optics (6 atoms, 720 k-points, 180-point k-mesh for the optics, 64 bands, k·p interpolation between the k-points, spin-polarised): 46 s on 4 vCPUs (Intel Xeon)."]}}